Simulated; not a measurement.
{"formula": "Y2Pd5Si2", "space_group": "P4/mmm", "property": "surface energy and work function", "of": {"face": "(0 0 1)", "terminations": ["2 Pd, with Si at 1.24 Å beneath it as cut", "YPd, with 2 Pd at 2.07 Å beneath it as cut"]}, "method": {"name": "r²SCAN on a slab", "program": "dft", "known_error": "In our r²SCAN tests, work functions were 0.2 eV too low on average and up to 0.7 (37 faces of 16 crystals), and five elements' mean surface energies within 21% of measurement; compounds' are untested."}, "notes": ["The surface stress is rough: in our test on one face of a metal, it went from 0.8 to 1.9 N/m with the mesh and the thickness.", "The cut breaks 23.4 Pd–Pd (2.93 Å) and 23.4 Y–Pd (2.93 Å) bonds per nm², for the two new faces together.", "The slab's two sides differ, so its energy and stress are their means, and any pair of numbers is in the order of the terminations.", "The slab is bare and stoichiometric. A learned potential (PET-OMat) chose its cut and starting positions, from which r²SCAN relaxed it, with its middle held. A reconstruction may have been missed, and no other thickness was tried."], "structure": {"cell": {"a": 4.137, "c": 8.971}, "sites": [["Y", "1a", 0, 0, 0], ["Y", "1b", 0, 0, 0.5], ["Pd", "1c", 0.5, 0.5, 0], ["Pd", "4i", 0, 0.5, 0.2311], ["Si", "2h", 0.5, 0.5, 0.3697]], "relaxed_in": "r²SCAN", "starting_structure": "a calculated one from the Alexandria database", "slab": {"atoms": 18, "thickness_A": 17.9, "surface_cell": {"a": 4.14, "b": 4.14, "gamma": 90.0}}}, "values": {"mean_surface_energy_J_per_m2": 1.54, "work_function_eV": [4.2, 3.63], "mean_tensile_surface_stress_averaged_over_directions_N_per_m": 0.7, "outer_atoms_move_out_from_slab_middle_A": [{"Pd": -0.13}, {"Y": 0.04, "Pd": -0.14}]}, "ground_state": {"method": "r²SCAN", "program": "dft", "energy_above_hull_meV_per_atom": 0, "magnetic_order": "none"}, "notes_on_the_results": {"notes": ["Another cut of this face gives 1.72 J/m²."]}, "run_times": {"this_property": ["The learned potential PET-OMat, first guess at the structure, which DFT may not use (9 atoms): 9 s on 4 vCPUs (AMD EPYC).", "The learned potential PET-OMat, screening and relaxations of candidate slabs, 4 runs (at most 112 atoms): from 29 s (1 face) to 3.5 min (12 faces) on 16 vCPUs (AMD EPYC), summing to 5.9 min.", "r²SCAN relaxation in a fixed cell, 6 runs (cell with vacuum): from 15 s (18 atoms, 81 k-points, 4 steps) to 3.9 min (54 atoms, 18 k-points, 5 steps) on 16 vCPUs (Intel Xeon), summing to 9.6 min.", "r²SCAN single point, 12 runs: from 13 s (9 atoms, 1,512 k-points) to 3.0 min (54 atoms, 42 k-points, cell with vacuum) on 16 vCPUs, summing to 13 min.", "Together these used 7.7 vCPU-hours.", "These runs were for 6 cuts of its faces together."]}}